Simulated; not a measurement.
{"formula": "Zr4ZnSnC2", "space_group": "P-6m2", "property": "relaxed structure and formation energy", "method": {"name": "r²SCAN", "program": "dft", "known_error": "On alloys and other crystals with few anions or none in our tests, it missed measured formation enthalpies by 0.05 eV per atom and volumes by 1.5% on average. Its competing phases and elements may have used any of our builds. Put on one zero, their energies agreed within 0.13 meV per atom in nine of ten, but about one magnetic run in fifty ended in another state."}, "notes": ["A learned potential took the relaxation's first steps, and DFT finished it. No distortion of lower symmetry was looked for, except any that an order of spins or orbitals brings, so the crystal may be unstable against one.", "The values with spin–orbit coupling rest on a further run, with no atom moved. All the others leave it out.", "The hull is built from a list of measured and predicted phases of these elements, in the same method. Most of those were relaxed by a learned potential and then loosely by DFT, which in a few left the potential's cell as it was.", "In our tests the cohesive energies of 22 transition metals missed by 0.4 eV per atom on average, and a compound carries its elements' errors in proportion.", "The states at the Fermi level are averaged over about 0.1 eV.", "A label such as Zr1 counts that element's sites, in the structure's order.", "Our list of phases has no other structure of this formula, so none was compared.", "r²SCAN puts grey tin, the reference for Sn, about 0.1 eV per atom too far below white tin, the metal (against the real difference in Mehl et al., arXiv:2010.07168). So a metal's formation energy can be about 0.1 eV too high for each Sn atom, as our fit to measured intermetallics also finds, with a wide scatter. That changes its energy above the hull only where elemental Sn is a competing phase."], "values": {"formation_energy_eV_per_atom": -0.738, "energy_above_hull_meV_per_atom": 69, "cohesive_energy_eV_per_atom": 6.08, "band_gap_eV": 0.0, "states_at_fermi_level_per_eV_per_atom": 0.48, "unenhanced_sommerfeld_coefficient_mJ_per_K2_per_mol_of_atoms": 1.13, "density_g_per_cm3": 6.76, "volume_Å3_per_atom": 17.58, "magnetic_order": "none", "formation_energy_with_spin_orbit_eV_per_atom": -0.739, "band_gap_with_spin_orbit_eV": 0.0, "states_at_fermi_level_with_spin_orbit_per_eV_per_atom": 0.48, "dimensions_of_bonding": 3, "is_polar": false, "nearest_neighbours_Å": {"Zr–C": 2.31, "Zr–Zn": 2.99, "Zr–Sn": 3.11}, "neighbours": {"Zr1": "3 C at 2.31 Å, 3 Sn at 3.11 Å and 9 Zr (3 at 3.17 and 6 at 3.35 Å)", "Zr2": "3 C at 2.31 Å, 3 Zn at 2.99 Å and 9 Zr (3 at 3.17 and 6 at 3.35 Å)", "Zn": "6 Zr at 2.99 Å", "Sn": "6 Zr at 3.11 Å and 6 Sn at 3.35 Å [anticuboctahedron]", "C": "6 Zr at 2.31 Å [CZr₆ octahedron, angles 87 to 93°]"}, "shortest_distances_of_other_pairs_Å": {"Zn–Zn": 3.35}, "lowest_mixture_of_other_formulas": [{"formula": "Zr3SnC2", "space_group": "P6_3/mmc", "share_of_atoms": 0.404, "formation_energy_eV_per_atom": -0.951, "structure_is_by_analogy": true}, {"formula": "Zr3Zn3C", "space_group": "Fd-3m", "share_of_atoms": 0.247, "formation_energy_eV_per_atom": -0.565, "structure_is_from": "the Materials Project"}, {"formula": "Zr6C5", "space_group": "C2/m", "share_of_atoms": 0.176, "formation_energy_eV_per_atom": -0.975, "structure_is_from": "Alexandria"}, {"formula": "Zr5ZnSn3", "space_group": "P6_3/mcm", "share_of_atoms": 0.173, "formation_energy_eV_per_atom": -0.644, "structure_is_from": "the Materials Project"}], "energy_above_that_mixture_meV_per_atom": 69}, "structure": {"cell": {"a": 3.35, "c": 14.474}, "sites": [["Zr", "2g", 0, 0, 0.3316], ["Zr", "2h", "1/3", "2/3", 0.1579], ["Zn", "1a", 0, 0, 0], ["Sn", "1d", "1/3", "2/3", 0.5], ["C", "2i", "2/3", "1/3", 0.2449]], "relaxed_in": "r²SCAN", "before_relaxation": {"source": "a calculated one from the Open Quantum Materials Database", "space_group": "P-6m2", "cell": {"a": 3.357, "c": 14.553}, "sites": [["Zr", "2g", 0, 0, 0.3322], ["Zr", "2h", "1/3", "2/3", 0.1591], ["Zn", "1a", 0, 0, 0], ["Sn", "1d", "1/3", "2/3", 0.5], ["C", "2i", "2/3", "1/3", 0.2456]]}}, "notes_on_the_results": {"notes": ["Through its 3 C, each Zr shares edges with 3 Zr, and corners with 9 Zr (Zr–C–Zr 93 to 180°). That count leaves out Zn and Sn.", "The formation energy is relative to ω-Zr (lower in r²SCAN than its usual form), hcp Zn, grey Sn and graphite.", "No lower state came from starting with parallel spins."]}, "run_times": {"relaxation_and_ground_state": ["The learned potential PET-MAD, first guess at the structure, which DFT may not use (8 atoms): 12 s on 4 vCPUs (AMD EPYC).", "r²SCAN single point, 5 runs (8 atoms): from 7 s (363 k-points, light settings) to 32 s (900 k-points) on 4 vCPUs, summing to 84 s.", "r²SCAN relaxation (8 atoms, 363 k-points, 5 steps): 16 s on 4 vCPUs (AMD EPYC).", "r²SCAN single point with band energies (8 atoms, 432 k-points, bands at 150 k-points): 21 s on 4 vCPUs (AMD EPYC).", "r²SCAN single point with density of states (8 atoms, 162 k-points, 1,296-point k-mesh for the density of states): 17 s on 4 vCPUs (Intel Xeon).", "r²SCAN+SOC single point with density of states (8 atoms, 162 k-points, 1,296-point k-mesh for the density of states): 15 s on 16 vCPUs (AMD EPYC).", "Together these used 14 vCPU-minutes."]}}